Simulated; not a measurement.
{"formula": "Ga8SbAs7", "space_group": "F-43m", "property": "orbital make-up of the electronic states", "method": {"name": "r²SCAN, with Löwdin's projections of the states", "program": "our DFT code", "known_error": "In our tests on 61 crystals, our DFT code and VASP agreed within 0.05 eV on a centre and 1 point on a share nine times in ten, but another choice of orbitals often changes a share by 10 to 60% of itself, and typically moves a centre by 0.1 eV, or by 0.3 for an early metal's d and 0.7 for a metal's p."}, "notes": ["Our DFT code projects the states on free atoms' orbitals, made orthogonal by Löwdin's method, and our own script averages over energy, so counts and shares are approximate.", "A shell's centre is the mean energy of the middle 80% of its filled states, over all its element's atoms, and its marks are the means around their 10% and 90% points. Its count includes its share of the bonds, so a formally empty shell has one too.", "Energies are from the valence-band top, and states are counted down to −17 eV. A shell may have gaps between its marks, so its centre is a mean and needn't be a level. Weight in a distant band can pull a mark far out, and the centre too.", "The shares of the highest filled and the lowest empty state are means over any states that are degenerate with them. Those within 0.3 eV can differ, since a flatter band nearby can outweigh that state.", "The rest of the states lies in shells that aren't named, such as most elements' outer s, or in no orbital, as between the atoms.", "These states are calculated without spin–orbit coupling, which would split Sb 5p.", "The remaining notes are on the crystal's structure and ground state.", "With spin–orbit coupling a gap in r²SCAN is usually too narrow, so it needn't be nearer the real one than the gap without."], "caution": "Some of these results are doubtful; see the notes after them.", "values": {"filled_shells": {"Ga 4s": {"electrons_per_atom": 1.1, "centre_eV": -7.04, "lower_mark_eV": -11.9, "upper_mark_eV": -3.7}, "Ga 4p": {"electrons_per_atom": 1.9, "centre_eV": null, "lower_mark_eV": null, "upper_mark_eV": -1.4}, "Sb 5s": {"electrons_per_atom": 1.4, "centre_eV": -9.37, "lower_mark_eV": -11.0, "upper_mark_eV": -4.8}, "Sb 5p": {"electrons_per_atom": 3.4, "centre_eV": -2.72, "lower_mark_eV": -6.5, "upper_mark_eV": -0.7}, "As 4s": {"electrons_per_atom": 1.4, "centre_eV": -11.14, "lower_mark_eV": -12.7, "upper_mark_eV": -6.8}, "As 4p": {"electrons_per_atom": 3.6, "centre_eV": -3.19, "lower_mark_eV": -6.6, "upper_mark_eV": -1.2}}, "shares_within_0.3_eV_of_the_valence_band_top_percent": {"As 4p": 61, "Sb 5p": 19, "Ga 4p": 17, "the rest": 2}, "shares_within_0.3_eV_of_the_conduction_band_bottom_percent": {"Ga 4s": 47, "As 4s": 31, "As 4p": 10, "Ga 4p": 10, "the rest": 1}, "shares_of_the_highest_filled_state_percent": {"As 4p": 64, "Sb 5p": 20, "Ga 4p": 14, "the rest": 2}, "shares_of_the_lowest_empty_state_percent": {"Ga 4s": 55, "As 4s": 37, "Ga 4p": 6, "As 4p": 1, "the rest": 1}}, "structure": {"cell": {"a": 11.455}, "sites": [["Ga", "16e", 0.1295, 0.1295, 0.1295], ["Ga", "16e", 0.6247, 0.6247, 0.6247], ["Sb", "4a", 0, 0, 0], ["As", "4b", 0.5, 0.5, 0.5], ["As", "24g", 0.0001, 0.25, 0.25]], "relaxed_in": "r²SCAN", "starting_structure": "an ordered model of a disordered alloy, made by putting other elements into a structure from the Materials Project or the Crystallography Open Database and relaxing it with the learned potential PET-OMat"}, "ground_state": {"method": "r²SCAN", "program": "our DFT code", "energy_above_hull_meV_per_atom": 18, "magnetic_order": "none"}, "notes_on_the_results": {"notes": ["Part of Ga 4p lies far down, among the s bands, which pull its lower mark down to −11.4 eV, and can pull its centre too, which comes out at −4.47 eV, so neither is given as a value.", "At the conduction-band bottom the band is so light that few k-points lie near it, so the shares within 0.3 eV of it may be off by 10 points.", "The remaining notes are on the crystal's structure and ground state.", "Without spin–orbit coupling, a narrow gap in r²SCAN of a compound of Sb, Te, Hg or Tl can be too wide as well as too narrow."]}, "run_times": {"this_property": ["Our DFT code, r²SCAN single point with density of states (16 atoms, 5×5×5 k-mesh, 9×9×9 k-mesh for the density of states): 29 s on 16 vCPUs (AMD EPYC)."]}}